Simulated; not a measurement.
{"formula": "BaMo2F8", "space_group": "Immm", "property": "orbital make-up of the electronic states", "method": {"name": "r²SCAN+U (U = 2.7 eV on Mo), with Löwdin's projections of the states", "program": "our DFT code", "known_error": "In our tests on eleven compounds of Cr to Ni, VASP's U, which acts on other orbitals than our DFT code's, gave the d states 1 to 9 points more of the valence edge, in one made the lowest empty state another band's, and moved the d states' centre up by up to 0.4 eV and the anion's p down by up to 0.6 in the five where those were compared, while another choice of orbitals often changes a share by 10 to 60% of itself."}, "notes": ["Our DFT code projects the states on free atoms' orbitals, made orthogonal by Löwdin's method, and our own script averages over energy, so counts and shares are approximate.", "A shell's centre is the mean energy of the middle 80% of its filled states, over all its element's atoms, and its marks are the means around their 10% and 90% points. Its count includes its share of the bonds, so a formally empty shell has one too.", "What a shell has below the lowest energy that is counted, as in the 2s bands of N, O and F, is left out, so its count can be short.", "Energies are from the valence-band top, and states are counted down to −12 eV, or −17 for Ba 5p. A shell may have gaps between its marks, so its centre is a mean and needn't be a level. Weight in a distant band can pull a mark far out, and the centre too.", "The U lowers the filled states of the shell that it acts on and raises the empty ones, so these figures depend on its size.", "The shares of the highest filled and the lowest empty state are means over any states that are degenerate with them. Those within 0.3 eV can differ, since a flatter band nearby can outweigh that state.", "The rest of the states lies in shells that aren't named, such as most elements' outer s, or in no orbital, as between the atoms. Most metals' empty p shells aren't projected on, so their neighbours' counts and shares take in part of that weight.", "The empty d shell of Ba is projected on for the shares, and not for the counts.", "The d shell of Ba is wide enough to take in part of the neighbours' states, so its weight in the filled states can be too high.", "These states are calculated without spin–orbit coupling, which would split Ba 5p.", "The remaining notes are on the crystal's structure and ground state.", "The gap in r²SCAN+U may be too narrow, but a U on Mo or W can also open a gap in a crystal that is really a metal.", "r²SCAN+U can choose the wrong magnetic order, or give one to a crystal that really has none."], "caution": "The crystal's structure or ground state is in some doubt; see the notes after the results.", "values": {"filled_shells": {"Ba 5p": {"electrons_per_atom": 6.0, "centre_eV": -11.08, "lower_mark_eV": -11.2, "upper_mark_eV": -10.1}, "Mo 4d": {"electrons_per_atom": 3.8, "centre_eV": -2.41, "lower_mark_eV": -6.1, "upper_mark_eV": -0.1}, "F 2p": {"electrons_per_atom": 5.6, "centre_eV": -4.23, "lower_mark_eV": -5.9, "upper_mark_eV": -2.6}}, "shares_within_0.3_eV_of_the_valence_band_top_percent": {"Mo 4d": 67, "F 2p": 30, "Ba 5d": 1, "the rest": 3}, "shares_within_0.3_eV_of_the_conduction_band_bottom_percent": {"Mo 4d": 79, "F 2p": 6, "Ba 5d": 2, "the rest": 13}, "shares_of_the_highest_filled_state_percent": {"Mo 4d": 62, "F 2p": 36, "the rest": 2}, "shares_of_the_lowest_empty_state_percent": {"Mo 4d": 78, "F 2p": 4, "Ba 5d": 4, "the rest": 14}}, "structure": {"cell": {"a": 4.125, "b": 8.226, "c": 9.511}, "sites": [["Ba", "2a", 0, 0, 0], ["Mo", "4j", 0.5, 0, 0.3227], ["F", "4g", 0, 0.3431, 0], ["F", "4i", 0, 0, 0.3099], ["F", "8l", 0, 0.3472, 0.3434]], "relaxed_in": "r²SCAN+U (U = 2.7 eV on Mo)", "starting_structure": "a calculated one from the Alexandria database"}, "ground_state": {"method": "r²SCAN+U", "program": "our DFT code", "energy_above_hull_meV_per_atom": 43, "magnetic_order": "antiferromagnetic"}, "notes_on_the_results": {"notes": ["The highest energy at which Ba 5p holds most of the states is −10.86 eV, and the next band begins 3.75 eV above that.", "The remaining notes are on the crystal's structure and ground state.", "The crystal's relaxation began in space group C2/m with 11 atoms in the primitive cell, and ended within 0.03 Å of the higher symmetry of space group Immm.", "A U works against bonds between atoms of Mo or W, and favours moments in their place. In this crystal, atoms of Mo or W have moments, and their polyhedra share edges or faces. Not all such neighbours really bond. But if these do, their moments, their couplings and the gap may be false, and a form with shorter bonds may be more stable."]}, "run_times": {"this_property": ["Our DFT code, r²SCAN+U single point with density of states, 2 runs (22 atoms, 4×4×4 k-mesh, 648-point k-mesh for the density of states, spin-polarised): 3.7 to 4.1 min each on 16 vCPUs (AMD EPYC).", "Of these, the runs added for the analysis of the shells (methods run: r²SCAN+U) used 65 vCPU-minutes.", "Of these, the runs added for the analysis of the band edges (methods run: r²SCAN+U) used 59 vCPU-minutes.", "A calculation may also rest on runs that weren't added for it."]}}